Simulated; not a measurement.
{"formula": "C12H16MgO8", "space_group": "P2_1/c", "property": "relaxed structure and formation energy", "method": {"name": "r²SCAN+rVV10", "program": "dft", "known_error": "On molecular and organic crystals with hydrogen in our tests, none with a Hubbard U, it put 14 formation energies 0.1 eV per atom below their measured enthalpies, and made volumes 5% too small, on average. Its competing phases and elements may have used any of our builds. Put on one zero, their energies agreed within 0.13 meV per atom in nine of ten, but about one magnetic run in fifty ended in another state."}, "notes": ["The hull is built from a list of measured and predicted phases of these elements, in the same method. Most of those were relaxed by a learned potential and then loosely by DFT, which in a few left the potential's cell as it was.", "The formation energy leaves out zero-point energy, which matters with so much hydrogen.", "An organic compound can lie far above the hull and still keep, since its bonds change only over high barriers.", "The groups are judged by their atoms' distances, and leave out bonds to metals.", "A label such as H1 counts that element's sites, in the structure's order.", "The formation energy is relative to hcp Mg, H₂ molecules, graphite and O₂ molecules.", "Our list of phases has no other structure of this formula, so none was compared.", "The gap in r²SCAN+rVV10 is typically 20 to 30% too narrow, by our tests."], "caution": "Some of these results are doubtful; see the notes after them.", "structure": {"cell": {"a": 11.954, "b": 7.652, "c": 7.041, "beta": 92.95}, "sites": [["Mg", "2a", 0, 0, 0], ["H", "4e", 0.0917, 0.1775, 0.2608], ["H", "4e", 0.1996, 0.6045, 0.9134], ["H", "4e", 0.2065, 0.1935, 0.5426], ["H", "4e", 0.2345, 0.6973, 0.5334], ["H", "4e", 0.2601, 0.0942, -0.0019], ["H", "4e", 0.2915, 0.1991, 0.221], ["H", "4e", 0.366, 0.6904, 0.818], ["H", "4e", 0.4549, 0.1115, 0.8169], ["C", "4e", 0.1058, 0.648, 0.1567], ["C", "4e", 0.2142, 0.6647, 0.0544], ["C", "4e", 0.228, 0.1802, 0.1059], ["C", "4e", 0.3979, 0.542, 0.0757], ["C", "4e", 0.4233, 0.6052, 0.8973], ["C", "4e", 0.475, 0.0626, 0.678], ["O", "4e", 0.0257, 0.753, 0.603], ["O", "4e", 0.1017, 0.5348, 0.284], ["O", "4e", 0.1306, 0.0981, 0.1758], ["O", "4e", 0.3004, 0.5767, 0.1618]], "relaxed_in": "r²SCAN+rVV10", "before_relaxation": {"source": "a measured one from the Crystallography Open Database", "space_group": "P2_1/c", "cell": {"a": 12.07, "b": 7.709, "c": 7.333, "beta": 91.42}, "sites": [["Mg", "2a", 0, 0, 0], ["H", "4e", 0.096, 0.179, 0.227], ["H", "4e", 0.2049, 0.6074, 0.941], ["H", "4e", 0.2198, 0.2123, 0.5487], ["H", "4e", 0.2351, 0.7171, 0.5396], ["H", "4e", 0.259, 0.0983, 0.0068], ["H", "4e", 0.282, 0.1791, 0.2002], ["H", "4e", 0.3793, 0.6848, 0.8444], ["H", "4e", 0.4528, 0.1093, 0.7794], ["C", "4e", 0.1081, 0.6526, 0.1644], ["C", "4e", 0.2151, 0.6626, 0.0591], ["C", "4e", 0.2304, 0.1736, 0.0986], ["C", "4e", 0.399, 0.5424, 0.0743], ["C", "4e", 0.4274, 0.6102, 0.907], ["C", "4e", 0.4716, 0.0654, 0.6662], ["O", "4e", 0.0309, 0.7463, 0.6162], ["O", "4e", 0.1028, 0.5436, 0.2893], ["O", "4e", 0.1278, 0.1084, 0.1577], ["O", "4e", 0.3003, 0.5775, 0.1604]]}}, "values": {"formation_energy_eV_per_atom": -0.602, "energy_above_hull_meV_per_atom": 192, "cohesive_energy_eV_per_atom": 4.78, "band_gap_eV": 3.76, "gap_is_direct": false, "least_direct_gap_eV": 3.79, "density_g_per_cm3": 1.61, "volume_Å3_per_atom": 8.69, "magnetic_order": "none", "covalent_groups_of_non_metals_per_formula_unit": {"CH4O": 2, "C10H8O6": 1}, "dimensions_of_bonding": 3, "is_polar": false, "nearest_neighbours_Å": {"H–O": 0.99, "H–C": 1.08, "C–O": 1.25, "Mg–O": 2.01}, "neighbours": {"Mg": "6 O (2 at 2.01 and 4 at 2.08 Å) [MgO₆ octahedron, angles 87 to 93°]", "H1": "1 O at 0.99 Å, facing 1 O at 1.82 Å (O–H···O 154°)", "H2, H3, H4, H5, H6, H7 and H8": "1 C at 1.08 to 1.10 Å", "C1": "2 O at 1.25 and 1.26 Å (125° apart) and 1 C at 1.52 Å", "C2": "2 H at 1.10 Å (108° apart), 1 O at 1.42 Å and 1 C at 1.52 Å (O–C–C 109°)", "C3": "3 H at 1.09 Å and 1 O at 1.43 Å", "C4": "1 O at 1.37 Å and 2 C at 1.39 Å", "C5 and C6": "1 H at 1.08 to 1.09 Å and 2 C at 1.39 Å (C–C–C 120°)", "O1 and O2": "1 C at 1.25 to 1.26 Å and 1 Mg at 2.01 to 2.08 Å", "O3": "1 H at 0.99 Å, 1 C at 1.43 Å and 1 Mg at 2.08 Å", "O4": "2 C at 1.37 and 1.42 Å (118° apart)"}, "lowest_mixture_of_other_formulas": [{"formula": "H2O", "space_group": "R-3", "share_of_atoms": 0.486, "formation_energy_eV_per_atom": -1.067, "structure_is_from": "the Materials Project"}, {"formula": "C", "share_of_atoms": 0.311}, {"formula": "Mg(OH)2", "space_group": "P-3m1", "share_of_atoms": 0.135, "formation_energy_eV_per_atom": -1.908, "structure_is_from": "the Materials Project"}, {"formula": "CH4", "space_group": "I-43m", "share_of_atoms": 0.068, "formation_energy_eV_per_atom": -0.258, "structure_is_from": "the Materials Project"}], "energy_above_that_mixture_meV_per_atom": 192}, "measured": ["Measured at 295 K: a = 12.070 Å, b = 7.709 Å, c = 7.333 Å and β = 91.42° (Gao et al., Acta Crystallographica E, 2005; COD 2205888). The relaxed volume is 5.7% smaller. In the measured cell, the relaxed fractional coordinates put every atom but H within 0.16 Å of its measured place, and every H within 0.28 Å. A measured place of H is often rough, above all where it was found with X-rays, which hardly see H and put it too near the atom that it is bonded to."], "notes_on_the_results": {"notes": ["DFT reaches this structure both by itself and after a learned potential has taken the relaxation's first steps. No distortion of lower symmetry was looked for, except any that an order of spins or orbitals brings, so the crystal may be unstable against one.", "Its volume ends 6% smaller than in the measured structure from which it began.", "No moments survive from a start with parallel spins.", "The band gap is indirect, from the zone-boundary point k = (0.5, 0, 0) to the zone-boundary point k = (0, 0.5, 0.5). The least direct gap lies at the zone-boundary point k = (0, 0.5, 0.5). Here k is in the reciprocal axes of the conventional cell."]}, "run_times": {"relaxation_and_ground_state": ["The learned potential PET-MAD, first guess at the structure, which DFT may not use (74 atoms): 78 s on 4 vCPUs (AMD EPYC).", "r²SCAN+rVV10 single point, 3 runs (74 atoms): from 15 s (18 k-points, spin-polarised) to 23 s (72 k-points) on 16 vCPUs (AMD EPYC), summing to 56 s.", "r²SCAN+rVV10 relaxation, 2 runs (74 atoms): 19 s (12 k-points, 10 steps) and 32 s (18 k-points, 13 steps) on 16 vCPUs (AMD EPYC).", "r²SCAN+rVV10 single point with band energies, 2 runs (74 atoms, 18 k-points): 15 s (bands at 33 k-points) and 34 s (bands at 68 k-points) on 16 vCPUs (AMD EPYC).", "Together these used 47 vCPU-minutes."]}}